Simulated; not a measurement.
{"formula": "RhSnTe", "space_group": "P2_1/c", "property": "electronic permittivity and Born charges", "method": {"name": "HSE06 perturbation theory, with the ions held, on the structure from r²SCAN", "program": "dft", "known_error": "In our tests of HSE06 on 19 crystals without moments, the electronic permittivity was typically 2% from the measured one, and at worst 35% too low."}, "notes": ["The structure's stability wasn't tested in HSE06.", "The values leave out spin–orbit coupling."], "caution": "Some of these results are doubtful; see the notes after them.", "values": {"electronic_permittivity": null, "refractive_index": null, "principal_refractive_indices": null, "birefringence": null, "reflectance_below_the_gap": null, "electronic_polarisability_Å3_per_formula_unit": null, "electronic_permittivity_tensor": null, "born_charges_e": null}, "structure": {"cell": {"a": 6.723, "b": 6.642, "c": 6.815, "beta": 116.92}, "sites": [["Rh", "4e", 0.234, 0.0024, 0.2162], ["Sn", "4e", 0.1506, 0.6517, 0.3344], ["Te", "4e", 0.3441, 0.1283, 0.6316]], "relaxed_in": "r²SCAN", "starting_structure": "a calculated one from the Open Quantum Materials Database"}, "ground_state": {"method": "r²SCAN", "program": "dft", "energy_above_hull_meV_per_atom": 0, "magnetic_order": "none"}, "notes_on_the_results": {"notes": ["The numbers that follow are only as calculated, and are too unsure to count as results. The response to a field didn't converge with the k-points of our usual mesh, and no finer one was run.", "Electronic permittivity ε∞, with the ions held: 21.23 along b, and from 16.93 to 18.83 in the plane of a and c, with a mean of 19.00. Well below the gap and above the vibrations, the mean gives a refractive index of 4.358, and the birefringence is 0.493.", "Born charges in e, as means over directions: Rh −4.08 (principal values −4.58, −4.28 and −3.38), Sn +3.64 (principal values +3.09, +3.68 and +4.17), Te +0.43 (principal values −0.18, +0.65 and +0.83).", "Where the gap without exact exchange is narrow or closed, as it is here, HSE06's electronic permittivity can be far off.", "The remaining notes are on the crystal's structure and ground state.", "Learned potentials relaxed some other structures of this formula and put them higher, and DFT didn't calculate them, so one may still be lower.", "In r²SCAN, a gap as narrow as this crystal's is often half the real one, or less."]}, "run_times": {"this_property": ["HSE06 single point (12 atoms, 36 k-points): 13 s on 16 vCPUs (AMD EPYC).", "HSE06 DFPT permittivity and Born charges with their ground state (12 atoms, 36 k-points): 18 min on 32 vCPUs (Intel Xeon).", "Together these used 9.9 vCPU-hours."]}}